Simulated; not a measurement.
{"formula": "VP3O9", "space_group": "Cc", "property": "surface energy and band edges", "of": {"face": "(1 0 -1)", "terminations": ["O, with half a plane of O at 0.64 Å and VP at 1.19 Å beneath it as cut", "half a plane of O, with P at 1.18 Å beneath it as cut"]}, "method": {"name": "r²SCAN+U (U = 1 eV on V) on a slab", "program": "dft"}, "notes": ["The cut isn't flat, but goes round some atoms.", "The cut breaks 5.8 V–O (2.00 Å) and 2.9 P–O (1.59 Å) bonds per nm², for the two new faces together.", "The slab's two sides differ, so its energy and stress are their means, and any pair of numbers is in the order of the terminations.", "In the slab, the orbitals that have a U started from the crystal's own filling. The free atoms were slightly shaken. The outer ions' other fillings weren't searched, and one may lie lower.", "The slab is bare and stoichiometric. A learned potential (PET-OMat) chose its cut and starting positions, from which r²SCAN+U relaxed it, with its middle held.", "The remaining notes are on the crystal's structure and ground state.", "A crystal with this formula and space group has been made, but this one began from another, predicted structure, and needn't have the same arrangement of atoms.", "In our tests on oxides, the gap in r²SCAN with a U missed measured ones by 0.5 eV on average, and was about as often too wide as too narrow.", "r²SCAN+U can choose the wrong magnetic order, or give one to a crystal that really has none."], "caution": "Some of these results are doubtful; see the notes after them.", "structure": {"cell": {"a": 13.231, "b": 6.462, "c": 9.469, "beta": 126.93}, "sites": [["V", "4a", 0, 0.238, 0], ["P", "4a", 0.1379, 0.102, 0.824], ["P", "4a", 0.2428, 0.4446, 0.7348], ["P", "4a", 0.3607, 0.0849, 0.6757], ["O", "4a", 0.0298, 0.1172, 0.8333], ["O", "4a", 0.1221, 0.0411, 0.1887], ["O", "4a", 0.1528, 0.4101, 0.0911], ["O", "4a", 0.1664, 0.3259, 0.7893], ["O", "4a", 0.2665, 0.0565, 0.0107], ["O", "4a", 0.2736, 0.2766, 0.6431], ["O", "4a", 0.3594, 0.4699, 0.399], ["O", "4a", 0.3957, 0.029, 0.3367], ["O", "4a", 0.4645, 0.1536, 0.6678]], "relaxed_in": "r²SCAN+U (U = 1 eV on V)", "starting_structure": "a calculated one from the Open Quantum Materials Database", "slab": {"atoms": 78, "thickness_A": 14.1, "surface_cell": {"a": 6.46, "b": 10.69, "gamma": 90.0}}}, "values": {"mean_surface_energy_J_per_m2": null, "ionisation_energy_eV": null, "electron_affinity_eV": null}, "ground_state": {"method": "r²SCAN+U", "program": "dft", "energy_above_hull_meV_per_atom": 7, "magnetic_order": "ferromagnetic", "kind_of_order_is_decided_in_this_method": false}, "notes_on_the_results": {"notes": ["The slab, or the cell that it's set against, may not have kept the crystal's state of spins and orbitals. So its figures are unreliable, and none is given as a value.", "The remaining notes are on the crystal's structure and ground state.", "The crystal lies 7 meV per atom above another structure of this formula, a measured one (COD 1530419) in space group Cc too but with its atoms arranged differently.", "The magnetic order is undecided, since the lowest states are too close to rank with confidence.", "The gap depends on the order: in r²SCAN+U and on the same k-points, another state, with opposed spins and no net moment, has a gap that is 0.08 eV wider."], "on_the_method": {"known_error": "None applies, since it gives no value."}}, "run_times": {"this_property": ["The learned potential PET-OMat, first guess at the structure, which DFT may not use (26 atoms): 19 s on 4 vCPUs (AMD EPYC).", "The learned potential PET-OMat, screening and relaxations of candidate slabs, 5 runs: from 1.9 min (at most 96 atoms, 1 face) to 13 min (at most 96 atoms, 11 faces) on 16 vCPUs (AMD EPYC), summing to 30 min.", "r²SCAN+U single point, 20 runs (spin-polarised): from 13 s (26 atoms, 45 k-points) to 20 min (130 atoms, 54 k-points, cell with vacuum) on 16 vCPUs, summing to 94 min.", "r²SCAN+U relaxation in a fixed cell, 10 runs (spin-polarised): from 32 s (26 atoms, 45 k-points, 6 steps) to 6.7 min (78 atoms, 25 k-points, cell with vacuum, 8 steps) on 16 vCPUs (AMD EPYC), summing to 24 min.", "r²SCAN+U single point with band energies, 2 runs (spin-polarised): 18 s (26 atoms, 30 k-points, bands at 1 k-point) and 6.4 min (78 atoms, 56 k-points, bands at 20 k-points, cell with vacuum) on 16 vCPUs.", "HSE06 single point with band energies (26 atoms, 30 k-points, bands at 6 k-points, spin-polarised): 92 s on 16 vCPUs (AMD EPYC).", "Together these used 42 vCPU-hours.", "These runs were for 5 cuts of its faces together."]}}